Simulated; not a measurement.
{"formula": "C18H14HgN4S2", "space_group": "P-1", "property": "orbital make-up of the electronic states", "method": {"name": "r²SCAN+rVV10, with Löwdin's projections of the states", "program": "our DFT code", "known_error": "In our tests on 61 crystals, our DFT code and VASP agreed within 0.05 eV on a centre and 1 point on a share nine times in ten, but another choice of orbitals often changes a share by 10 to 60% of itself, and typically moves a centre by 0.1 eV, or by 0.3 for an early metal's d and 0.7 for a metal's p."}, "notes": ["Our DFT code projects the states on free atoms' orbitals, made orthogonal by Löwdin's method, and our own script averages over energy, so counts and shares are approximate.", "A shell's centre is the mean energy of the middle 80% of its filled states, over all its element's atoms, and its marks are the means around their 10% and 90% points. Its count includes its share of the bonds, so a formally empty shell has one too.", "Energies are from the valence-band top, and states are counted down to −12 eV, or −17 for Hg 5d. A shell may have gaps between its marks, so its centre is a mean and needn't be a level. Weight in a distant band can pull a mark far out, and the centre too.", "The shares of the highest filled and the lowest empty state are means over any states that are degenerate with them. Those within 0.3 eV can differ, since a flatter band nearby can outweigh that state.", "The rest of the states lies in shells that aren't named, such as most elements' outer s, or in no orbital, as between the atoms. Most metals' empty p shells aren't projected on, so their neighbours' counts and shares take in part of that weight.", "These states are calculated without spin–orbit coupling, which would split Hg 5d."], "caution": "Some of these results are doubtful; see the notes after them.", "structure": {"cell": {"a": 7.361, "b": 8.143, "c": 14.117, "alpha": 102.36, "beta": 91.5, "gamma": 98.09}, "sites": [["Hg", "2i", 0.0269, 0.409, 0.2168], ["C", "2i", 0.0589, 0.722, 0.0083], ["C", "2i", 0.0557, 0.3628, 0.5741], ["C", "2i", 0.1062, 0.2136, 0.0011], ["C", "2i", 0.0958, 0.1338, 0.422], ["C", "2i", 0.1263, 0.6965, 0.4075], ["C", "2i", 0.1346, 0.2936, 0.4857], ["C", "2i", 0.1922, 0.7659, 0.0881], ["C", "2i", 0.1849, 0.1243, 0.9173], ["C", "2i", 0.1789, 0.1421, 0.8208], ["C", "2i", 0.2218, 0.1286, 0.3494], ["C", "2i", 0.2722, 0.7881, 0.4747], ["C", "2i", 0.2955, 0.5986, 0.9601], ["C", "2i", 0.2859, 0.028, 0.7687], ["C", "2i", 0.3423, 0.6886, 0.0571], ["C", "2i", 0.3341, 0.2854, 0.3684], ["C", "2i", 0.354, 0.9418, 0.8333], ["C", "2i", 0.3754, 0.707, 0.3268], ["C", "2i", 0.43, 0.7936, 0.4235], ["N", "2i", 0.1277, 0.6182, 0.9316], ["N", "2i", 0.1954, 0.65, 0.3173], ["N", "2i", 0.2832, 0.3813, 0.4509], ["N", "2i", 0.2958, 0.0032, 0.9222], ["H", "2i", -0.0084, 0.0316, 0.43], ["H", "2i", 0.11, 0.2329, 0.7938], ["H", "2i", 0.1796, 0.8495, 0.157], ["H", "2i", 0.2328, 0.0226, 0.2904], ["H", "2i", 0.2611, 0.8341, 0.5515], ["H", "2i", 0.314, 0.9553, 0.9819], ["H", "2i", 0.3147, 0.0115, 0.693], ["H", "2i", 0.3302, 0.5066, 0.4768], ["H", "2i", 0.3786, 0.5234, 0.9113], ["H", "2i", 0.4397, 0.8431, 0.8231], ["H", "2i", 0.4454, 0.3357, 0.3297], ["H", "2i", 0.4717, 0.6986, 0.0973], ["H", "2i", 0.4605, 0.6851, 0.2654], ["H", "2i", 0.4326, 0.1489, 0.548], ["S", "2i", 0.1911, 0.5244, 0.6549], ["S", "2i", 0.219, 0.2313, 0.1118]], "relaxed_in": "r²SCAN+rVV10", "starting_structure": "a measured one from the Crystallography Open Database"}, "values": {"filled_shells": {"Hg 5d": {"electrons_per_atom": 9.9, "centre_eV": -5.85, "lower_mark_eV": -6.9, "upper_mark_eV": -4.0}, "C 2p": {"electrons_per_atom": 2.8, "centre_eV": -4.96, "lower_mark_eV": -9.6, "upper_mark_eV": -0.7}, "N 2p": {"electrons_per_atom": 3.6, "centre_eV": -5.2, "lower_mark_eV": -10.1, "upper_mark_eV": -1.1}, "H 1s": {"electrons_per_atom": 0.7, "centre_eV": -6.88, "lower_mark_eV": -10.3, "upper_mark_eV": -4.4}, "S 3p": {"electrons_per_atom": 4.3, "centre_eV": -2.46, "lower_mark_eV": -6.3, "upper_mark_eV": -0.4}}, "shares_within_0.3_eV_of_the_valence_band_top_percent": {"C 2p": 72, "S 3p": 19, "N 2p": 5, "Hg 5d": 2, "the rest": 2}, "shares_within_0.3_eV_of_the_conduction_band_bottom_percent": {"C 2p": 73, "S 3p": 13, "N 2p": 10, "the rest": 4}, "shares_of_the_highest_filled_state_percent": {"C 2p": 79, "S 3p": 17, "N 2p": 3, "the rest": 1}, "shares_of_the_lowest_empty_state_percent": {"C 2p": 73, "S 3p": 12, "N 2p": 11, "the rest": 4}}, "ground_state": {"method": "r²SCAN+rVV10", "program": "our DFT code", "energy_above_hull_meV_per_atom": 247, "magnetic_order": "none"}, "notes_on_the_results": {"notes": ["What a shell has below the lowest energy that is counted, as in the 2s bands of N, O and F, is left out, so its count can be short. That limit may run through a band here, so the marks and centres of N 2p and H 1s may depend on it.", "The remaining notes are on the crystal's structure and ground state.", "Its volume ends 5% smaller than in the measured structure from which it began. The calculation leaves out thermal and zero-point expansion.", "In our tests on crystals of molecules, so narrow a gap in r²SCAN+rVV10 was typically 25 to 40% narrower than HSE06's, which may itself be too narrow."]}, "run_times": {"this_property": ["Our DFT code, r²SCAN+rVV10 single point with density of states (78 atoms, 48 k-points, 224-point k-mesh for the density of states): 3.9 min on 16 vCPUs (Intel Xeon)."]}}